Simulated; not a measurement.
{"formula": "Ag4Zn5Al2", "space_group": "P2/m", "property": "relaxed structure and formation energy", "method": {"name": "r²SCAN", "program": "dft", "known_error": "On alloys and other crystals with few anions or none in our tests, it missed measured formation enthalpies by 0.05 eV per atom and volumes by 1.5% on average. Its competing phases and elements may have used any of our builds. Put on one zero, their energies agreed within 0.13 meV per atom in nine of ten, but about one magnetic run in fifty ended in another state."}, "notes": ["A learned potential took the relaxation's first steps, and DFT finished it. No distortion of lower symmetry was looked for, except any that an order of spins or orbitals brings, so the crystal may be unstable against one.", "The hull is built from a list of measured and predicted phases of these elements, in the same method. Most of those were relaxed by a learned potential and then loosely by DFT, which in a few left the potential's cell as it was.", "In our tests the cohesive energies of 22 transition metals missed by 0.4 eV per atom on average, and a compound carries its elements' errors in proportion.", "The states at the Fermi level are averaged over about 0.1 eV.", "A label such as Ag1 counts that element's sites, in the structure's order.", "The formation energy is relative to fcc Ag, hcp Zn and fcc Al.", "Our list of phases has no other structure of this formula, so none was compared."], "structure": {"cell": {"a": 7.518, "b": 2.756, "c": 8.678, "beta": 90.32}, "sites": [["Ag", "2m", 0.2614, 0, 0.8671], ["Ag", "2m", 0.2613, 0, 0.3831], ["Zn", "1b", 0, 0.5, 0], ["Zn", "2n", 0.0461, 0.5, 0.653], ["Zn", "2n", 0.3736, 0.5, 0.1182], ["Al", "2n", 0.4104, 0.5, 0.6339]], "relaxed_in": "r²SCAN", "before_relaxation": {"source": "a calculated one from the Alexandria database", "space_group": "P2/m", "cell": {"a": 7.737, "b": 2.769, "c": 8.776, "beta": 91.12}, "sites": [["Ag", "2m", 0.2581, 0, 0.864], ["Ag", "2m", 0.2699, 0, 0.3802], ["Zn", "1b", 0, 0.5, 0], ["Zn", "2n", 0.0349, 0.5, 0.6549], ["Zn", "2n", 0.3777, 0.5, 0.1166], ["Al", "2n", 0.4039, 0.5, 0.6324]]}}, "values": {"formation_energy_eV_per_atom": 0.05, "energy_above_hull_meV_per_atom": 94, "cohesive_energy_eV_per_atom": 2.32, "band_gap_eV": 0.0, "states_at_fermi_level_per_eV_per_atom": 0.25, "unenhanced_sommerfeld_coefficient_mJ_per_K2_per_mol_of_atoms": 0.58, "density_g_per_cm3": 7.5, "volume_Å3_per_atom": 16.35, "magnetic_order": "none", "dimensions_of_bonding": 3, "is_polar": false, "nearest_neighbours_Å": {"Ag–Zn": 2.67, "Zn–Al": 2.69}, "neighbours": {"Ag1": "8 Zn at 2.67 to 3.07 Å, 2 Al at 2.70 Å and 2 Ag at 2.76 Å", "Ag2": "6 Zn (2 at 2.71, 2 at 2.81 and 2 at 3.17 Å), 2 Ag at 2.76 Å and 4 Al (2 at 2.80 and 2 at 2.83 Å)", "Zn1": "4 Ag at 2.67 Å and 6 Zn (2 at 2.76, 2 at 2.98 and 2 at 3.03 Å)", "Zn2": "6 Ag (2 at 2.71, 2 at 2.82 and 2 at 3.17 Å), 4 Zn (1 at 2.74, 2 at 2.76 and 1 at 3.03 Å) and 1 Al at 2.74 Å", "Zn3": "1 Al at 2.69 Å, 6 Ag (2 at 2.71, 2 at 2.81 and 2 at 3.07 Å) and 4 Zn (2 at 2.76, 1 at 2.80 and 1 at 2.98 Å)", "Al": "2 Zn at 2.69 and 2.74 Å, 3 Al (1 at 2.69 and 2 at 2.76 Å) and 6 Ag (2 at 2.70, 2 at 2.80 and 2 at 2.83 Å)"}, "lowest_mixture_of_other_formulas": [{"formula": "AgZn2", "space_group": "Fd-3m", "share_of_atoms": 0.682, "formation_energy_eV_per_atom": -0.048, "structure_is_by_analogy": true}, {"formula": "AgAl", "space_group": "Pmmn", "share_of_atoms": 0.273, "formation_energy_eV_per_atom": -0.043, "structure_is_from": "Alexandria"}, {"formula": "Al", "share_of_atoms": 0.045}], "energy_above_that_mixture_meV_per_atom": 94}, "notes_on_the_results": {"notes": ["No lower state came from starting with parallel spins."]}, "run_times": {"relaxation_and_ground_state": ["The learned potential PET-MAD, first guess at the structure, which DFT may not use (11 atoms): 11 s on 4 vCPUs (Intel Xeon).", "r²SCAN single point, 2 runs (11 atoms): 12 s (180 k-points, light settings) and 21 s (56 k-points, spin-polarised) on 4 vCPUs (Intel Xeon).", "r²SCAN single point, 3 runs (11 atoms): from 10 s (180 k-points, spin-polarised, light settings) to 23 s (480 k-points) on 16 vCPUs (Intel Xeon), summing to 45 s.", "r²SCAN relaxation, 2 runs (11 atoms): 14 s (216 k-points, 8 steps) and 27 s (480 k-points, 6 steps) on 16 vCPUs (Intel Xeon).", "r²SCAN single point with band energies (11 atoms, 264 k-points, bands at 346 k-points): 31 s on 16 vCPUs (Intel Xeon).", "Together these used 34 vCPU-minutes."]}}